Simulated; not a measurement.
{"formula": "Li4PbMnO6", "space_group": "C2", "property": "Bader charges", "method": {"name": "r²SCAN+U (U = 1.7 eV on Mn), with Bader's analysis of the density", "program": "our DFT code", "known_error": "In our tests on over 100 crystals, our DFT code's and VASP's mean charges of an element differed by 0.01 e in the median, and by about 0.3 e at most, in perchlorates, where our DFT code's match a calculation with all the electrons."}, "notes": ["A Bader charge is not an oxidation state: in a salt it's usually smaller, and in an alloy it also counts how the atoms share the space.", "Our own script averages the atoms' charges, and gives any maximum of the density on a bond between two like atoms of a non-metal or metalloid to those atoms.", "The values leave out spin–orbit coupling.", "The remaining notes are on the crystal's structure and ground state.", "In our tests on oxides, the gap in r²SCAN with a U missed measured ones by 0.5 eV on average, and was about as often too wide as too narrow.", "r²SCAN+U can choose the wrong magnetic order, or give one to a crystal that really has none."], "structure": {"cell": {"a": 5.204, "b": 9.197, "c": 5.115, "beta": 108.22}, "sites": [["Li", "2a", 0, 0, 0], ["Li", "2a", 0, 0.2888, 0], ["Li", "2a", 0, 0.671, 0], ["Li", "2b", 0, 0.8184, 0.5], ["Pb", "2b", 0, 0.4842, 0.5], ["Mn", "2b", 0, 0.1534, 0.5], ["O", "4c", 0.221, 0.0078, 0.733], ["O", "4c", 0.23, 0.1525, 0.2713], ["O", "4c", 0.2204, 0.3026, 0.7341]], "relaxed_in": "r²SCAN+U (U = 1.7 eV on Mn)", "starting_structure": "a calculated one from the Open Quantum Materials Database"}, "values": {"mean_charges_e": {"Li": 0.9, "Pb": 2.08, "Mn": 1.98, "O": -1.28}, "mean_basin_volumes_Å3": {"Li": 3.1, "Pb": 13.3, "Mn": 6.6, "O": 14.0}}, "ground_state": {"method": "r²SCAN+U", "program": "our DFT code", "energy_above_hull_meV_per_atom": 31, "magnetic_order": "antiferromagnetic"}, "run_times": {"this_property": ["Our DFT code, r²SCAN+U single point with Bader charges (24 atoms, 168 k-points, spin-polarised): 80 s on 16 vCPUs (Intel Xeon)."]}}